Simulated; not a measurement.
{"formula": "CrRhGeO6", "space_group": "P4_2nm", "property": "orbital make-up of the electronic states", "method": {"name": "r²SCAN+U (U = 1 eV on Cr), with Löwdin's projections of the states", "program": "our DFT code", "known_error": "In our tests on eleven compounds of Cr to Ni, VASP's U, which acts on other orbitals than our DFT code's, gave the d states 1 to 9 points more of the valence edge, in one made the lowest empty state another band's, and moved the d states' centre up by up to 0.4 eV and the anion's p down by up to 0.6 in the five where those were compared, while another choice of orbitals often changes a share by 10 to 60% of itself."}, "notes": ["Our DFT code projects the states on free atoms' orbitals, made orthogonal by Löwdin's method, and our own script averages over energy, so counts and shares are approximate.", "A shell's centre is the mean energy of the middle 80% of its filled states, over all its element's atoms, and its marks are the means around their 10% and 90% points. Its count includes its share of the bonds, so a formally empty shell has one too.", "What a shell has below the lowest energy that is counted, as in the 2s bands of N, O and F, is left out, so its count can be short.", "Energies are from the Fermi level, and states are counted down to −12 eV, or −17 for Ge 4s. A shell may have gaps between its marks, so its centre is a mean and needn't be a level. Weight in a distant band can pull a mark far out, and the centre too.", "The U lowers the filled states of the shell that it acts on and raises the empty ones, so these figures depend on its size.", "Densities of states are of both spins, and are converged to about 5%, except beside narrow peaks and in dips. Those at the Fermi level are averaged over about 0.1 eV, so beside a steep edge they take in its tail.", "The rest of the states lies in shells that aren't named, such as most elements' outer s, or in no orbital, as between the atoms. Most metals' empty p shells aren't projected on, so their neighbours' counts and shares take in part of that weight.", "The remaining notes are on the crystal's structure and ground state.", "r²SCAN+U can choose the wrong magnetic order, or give one to a crystal that really has none."], "caution": "The crystal's structure or ground state is in some doubt; see the notes after the results.", "structure": {"cell": {"a": 4.442, "c": 8.922}, "sites": [["Cr", "2a", 0, 0, 0], ["Rh", "2a", 0, 0, 0.334], ["Ge", "2a", 0, 0, 0.6676], ["O", "4c", 0.1909, 0.1909, 0.8315], ["O", "4c", 0.1959, 0.1959, 0.5052], ["O", "4c", 0.2003, 0.2003, 0.1627]], "relaxed_in": "r²SCAN+U (U = 1 eV on Cr)", "starting_structure": "a calculated one from the Alexandria database"}, "values": {"filled_shells": {"Cr 3d": {"electrons_per_atom": 4.0, "centre_eV": -3.15, "lower_mark_eV": -6.4, "upper_mark_eV": -0.7}, "Rh 4d": {"electrons_per_atom": 6.9, "centre_eV": -3.62, "lower_mark_eV": -7.0, "upper_mark_eV": -0.8}, "Ge 4s": {"electrons_per_atom": 0.6, "centre_eV": -8.56, "lower_mark_eV": -9.3, "upper_mark_eV": -3.7}, "Ge 4p": {"electrons_per_atom": 0.9, "centre_eV": -5.89, "lower_mark_eV": -7.5, "upper_mark_eV": -2.6}, "O 2p": {"electrons_per_atom": 4.9, "centre_eV": -3.99, "lower_mark_eV": -7.1, "upper_mark_eV": -1.3}}, "states_at_the_fermi_level_per_eV_per_atom": 0.076, "mean_states_per_eV_per_atom_in_ranges_from_the_fermi_level": {"−1.5 to 0 eV": 0.53, "−0.3 to 0 eV": 0.098, "0 to 0.3 eV": 0.23, "0 to 1.5 eV": 0.15}, "shares_at_the_fermi_level_percent": {"O 2p": 48, "Rh 4d": 29, "Cr 3d": 20, "the rest": 2}, "states_at_the_fermi_level_per_eV_per_atom_of_its_element": {"Cr 3d": 0.14, "Rh 4d": 0.2, "Ge 4s": 0.001, "Ge 4p": 0.002, "O 2p": 0.054}}, "ground_state": {"method": "r²SCAN+U", "program": "our DFT code", "energy_above_hull_meV_per_atom": 31, "magnetic_order": "ferrimagnetic"}, "notes_on_the_results": {"notes": ["Within 1.5 eV of the Fermi level the density of states, per eV and atom and averaged over about 0.1 eV, is highest (0.83) at −1.05 eV. Within 1.5 eV of the Fermi level it is lowest (0.000) at +1.35 eV.", "The remaining notes are on the crystal's structure and ground state.", "The electrons with a U may settle in several states, and this is the lowest that a search found in this cell.", "The crystal comes out as a metal with its U, which suits insulators: a U favours moments, and an order of charges or orbitals that would open a gap can be missed.", "The ground state leaves out spin–orbit coupling, which is strong on Rh, and can change or remove the moments, and with them the order and any gap."]}, "run_times": {"this_property": ["Our DFT code, r²SCAN+U single point with density of states (18 atoms, 256 k-points, 1,800-point k-mesh for the density of states, spin-polarised): 82 s on 16 vCPUs (AMD EPYC)."]}}